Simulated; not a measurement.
{"subject": "Diffusion of Sb along the Σ7 (21-30)[0001] symmetric tilt boundary of Ru (hcp)", "series": ["Solutes and the host's own atoms diffusing along the Σ7 (21-30)[0001] symmetric tilt boundary of Ru (hcp), in which the moving element changes", "Diffusion of Sb along grain boundaries of Ru (hcp), in which the boundary changes", "Diffusion of Sb along the Σ7 (21-30)[0001] symmetric tilt boundary of metals, in which the host changes"], "method": "Plane-wave PAW r²SCAN, at a cutoff of 450 eV, with no spin–orbit coupling, zero-point energy, tunnelling or entropy. The periodic cell has 108 sites and one defect, 8.3 Å from its images. Its size is fixed, as are the atoms at its second boundary, 12.2 Å away. The perfect crystal's cell has 96 sites, and meshes that are about as dense. A learned potential proposed the defect's forms and the hops between them, some of several atoms at once, within about 4.5 Å of the boundary. An optimiser of ours then relaxed on r²SCAN's forces the forms that might be lowest, and the forms and saddles of the lowest routes, aiming at 0.03 eV/Å, on 6 k-points and with a Gaussian smearing of 0.25 eV. Those runs had no spin. It passed by those of the host's hops that the potential, corrected by the case's DFT results, put about 0.3 eV or more under their route's top. Hops in which atoms pass from site to site in a ring round the cell were left out. Each relaxed hop was traced from end to end, in steps that move no atom by more than about 1 Å, so a short one may have no points but its ends and its top. No frequencies were calculated. Each energy is a single point on 39 k-points, with a search for lower electronic states, extrapolated from a smearing of 0.15 eV. There the program solves a few k-points and interpolates to the rest, and the search's trials take a coarser mesh. The other methods are such single points on r²SCAN's deciding structures, on 39 k-points, scaled to their own volume of Ru: PBEsol (360 eV, lengths × 0.9954) and RPBE (360 eV, lengths × 1.0116). Lengths, charges and moments are r²SCAN's. A route is a chain of hops that carries Sb on without end, at least partly along the named direction, and its migration barrier is its highest point over that defect's lowest form. A guest and its vacancy or extra atom travel together, within about half the cell's width, so routes on which they part are left out. Each activation energy counts from the lowest state in its own cell, so where the boundary binds the mover it can have a higher one than the crystal and still carry more. An activation energy adds the cost of forming that defect from the lowest state of Sb in the same cell, with the host's atoms taken from or given to the perfect crystal.", "known_errors": "In random cases without a gap, a second search, twice as hard and on another potential, changed the easiest direction's value by 0.03 eV on average (2% of the mean value), and by over 0.1 eV in 4 of 32, and the other direction's by 0.02 eV on average (1% of the mean value), and by over 0.1 eV in 3 of 32. In tests, mostly of metals' grain boundaries, a new search in a cell of about twice the area changed the easiest direction's value by 0.15 eV on average (8% of the mean value), and by over 0.1 eV in 7 of 12, and the other direction's by 0.13 eV on average (6% of the mean value), and by over 0.1 eV in 3 of 11. One ordered boundary or interface at 0 K isn't a real one, which is more disordered and has many routes.", "lab_check": "This sort missed its lab check, of activation energies in metals. Differences between guests in one metal were off by 0.41 eV, or 148% of their measured size. Differences between metals' self-diffusion were off by 0.50 eV, or 54% of their measured size. Most guests' measurements are of the triple product, which includes segregation, and were compared with the route's top over the guest in the perfect crystal. The median of three of our higher-energy boundaries stood for a polycrystal. Each was taken in its easiest direction, though a real polycrystal needs the harder ones too.", "clean_boundary": {"method": "r²SCAN", "crystal": "hcp", "sigma": 7, "disorientation_deg": 21.79, "energy_J_m2": 1.841, "excess_volume_A": 0.29, "work_of_separation_J_m2": 5.22, "roomiest_hole_radius_A": 2.02, "roomiest_hole_radius_in_the_bulk_A": 1.89, "repeat_in_coincidence_cells": 1, "found_by": "A search of 1,330 trials on interatomic potentials, ranked by the learned PET-MAD, varied the grains' slide, the boundary's number of atoms and its repeat, at the crystal's composition. r²SCAN relaxed the lowest candidates, and this is the lowest of those that ended soundly, or the simplest that ties with it."}, "doubts": ["Some of these results are doubtful; see the notes after them."], "in_the_perfect_crystal": [{"defect": "Sb on a site", "searched": {"PET-MAD": {"starts": 5, "forms": 1}, "r²SCAN": {"forms": 1}}, "forms": [{"form": "A", "Sb": {"neighbours_A": {"Ru": [2.71, 2.71, 2.71, 2.71, 2.71, 2.71, 2.76, 2.76, 2.76, 2.76, 2.77, 2.77]}, "next_atom_beyond_those_A": 3.78, "Voronoi_volume_A3": 14.5, "from_the_nearest_Ru_site_A": 0.0, "Bader_charge_e": 0.44}, "over_the_lowest_form_eV": {"r²SCAN": 0.0}}], "lowest_form_over_the_lowest_state_of_Sb_here_eV": {"r²SCAN": 0.0, "PBEsol": 0.0, "RPBE": 0.0}}, {"defect": "Sb in place of Ru, with one Ru vacancy", "searched": {"PET-MAD": {"starts": 40, "forms": 9, "paths": 30}, "r²SCAN": {"forms": 3, "paths": 3, "further_tops_looked_at": 2}}, "forms": [{"form": "A", "Sb": {"neighbours_A": {"Ru": [2.65, 2.65, 2.68, 2.69, 2.76, 2.76, 2.77, 2.81, 2.81, 2.83, 2.84]}, "next_atom_beyond_those_A": 3.68, "Voronoi_volume_A3": 16.0, "from_the_nearest_Ru_site_A": 0.16, "Bader_charge_e": 0.4}, "emptiest_Ru_site_before_it_was_emptied": {"neighbours_A": {"Ru": [2.64, 2.64, 2.64, 2.64, 2.64, 2.64, 2.7, 2.7, 2.7, 2.7, 2.7, 2.7]}, "next_atom_beyond_those_A": 3.78, "Voronoi_volume_A3": 13.5}, "nearest_atom_to_that_site_now_A": 2.48, "Sb_to_that_A": 2.48, "over_the_lowest_form_eV": {"r²SCAN": 0.0}}, {"form": "B", "Sb": {"neighbours_A": {"Ru": [2.67, 2.67, 2.7, 2.71, 2.71, 2.73, 2.76, 2.76, 2.81, 2.83, 2.9]}, "next_atom_beyond_those_A": 3.68, "Voronoi_volume_A3": 15.9, "from_the_nearest_Ru_site_A": 0.13, "Bader_charge_e": 0.38}, "emptiest_Ru_site_before_it_was_emptied": {"neighbours_A": {"Ru": [2.64, 2.64, 2.64, 2.64, 2.64, 2.64, 2.7, 2.7, 2.7, 2.7, 2.7, 2.7]}, "next_atom_beyond_those_A": 3.78, "Voronoi_volume_A3": 13.5}, "nearest_atom_to_that_site_now_A": 2.57, "Sb_to_that_A": 2.57, "over_the_lowest_form_eV": {"r²SCAN": 0.11}}, {"form": "C", "Sb": {"neighbours_A": {"Ru": [2.71, 2.71, 2.71, 2.71, 2.71, 2.71, 2.76, 2.76, 2.76, 2.76, 2.78, 2.78]}, "next_atom_beyond_those_A": 3.78, "Voronoi_volume_A3": 14.5, "from_the_nearest_Ru_site_A": 0.0, "Bader_charge_e": 0.44}, "emptiest_Ru_site_before_it_was_emptied": {"neighbours_A": {"Ru": [2.64, 2.64, 2.64, 2.64, 2.64, 2.64, 2.7, 2.7, 2.7, 2.7, 2.7, 2.7]}, "next_atom_beyond_those_A": 3.78, "Voronoi_volume_A3": 13.5}, "nearest_atom_to_that_site_now_A": 2.61, "Sb_to_that_A": 4.68, "over_the_lowest_form_eV": {"r²SCAN": 0.66}}], "lowest_form_over_the_lowest_state_of_Sb_here_eV": {"r²SCAN": 2.16, "PBEsol": 2.36, "RPBE": 2.03}, "main_hops": [{"hop": 1, "between_forms": ["B", "B"], "atoms_that_move_A": [["Sb", 2.44]], "Sb_at_the_top": {"neighbours_A": {"Ru": [2.44, 2.5, 2.5, 2.59, 2.9, 2.9, 2.9, 2.91]}, "next_atom_beyond_those_A": 3.49, "Voronoi_volume_A3": 17.7, "Bader_charge_e": 0.51}, "top_over_its_two_ends_eV": {"r²SCAN": [0.94, 0.94]}, "top_over_the_lowest_form_eV": {"r²SCAN": 1.05}}, {"hop": 2, "between_forms": ["B", "B"], "atoms_that_move_A": [["Ru", 2.79]], "Ru_at_the_top": {"neighbours_A": {"Ru": [2.37, 2.49, 2.49, 2.79, 2.79, 2.8, 2.8], "Sb": [2.62]}, "next_atom_beyond_those_A": 3.44, "Voronoi_volume_A3": 17.0, "Bader_charge_e": 0.0}, "top_over_its_two_ends_eV": {"r²SCAN": [2.44, 2.44]}, "top_over_the_lowest_form_eV": {"r²SCAN": 2.55}}, {"hop": 3, "between_forms": ["B", "C"], "atoms_that_move_A": [["Ru", 2.61]], "Ru_at_the_top": {"neighbours_A": {"Ru": [2.38, 2.44, 2.44, 2.56, 2.78, 2.78, 2.85, 2.85]}, "next_atom_beyond_those_A": 3.39, "Voronoi_volume_A3": 16.8, "Bader_charge_e": 0.08}, "top_over_its_two_ends_eV": {"r²SCAN": [2.47, 1.92]}, "top_over_the_lowest_form_eV": {"r²SCAN": 2.58}}], "lowest_route_in_any_direction": {"hops_in_a_repeat": 5, "repeat_A": 2.7, "highest_hop": 3, "migration_barrier_eV": {"r²SCAN": 2.58, "PBEsol": 2.65, "RPBE": 2.37}}}, {"defect": "Sb as an interstitial, or on a site beside an interstitial Ru atom", "not_calculated": "The learned potential put this defect's forms, and any routes that it found, over 1 eV above another's."}], "at_the_boundary": [{"defect": "Sb on a site", "searched": {"PET-MAD": {"starts": 35, "forms": 19}, "r²SCAN": {"forms": 2}}, "forms": [{"form": "A", "Sb": {"height_A": 0.71, "neighbours_A": {"Ru": [2.69, 2.72, 2.73, 2.85, 2.85, 2.93, 2.93, 2.97, 2.98, 3.06, 3.06, 3.25, 3.36]}, "next_atom_beyond_those_A": 3.46, "Voronoi_volume_A3": 17.5, "from_the_nearest_Ru_site_A": 0.33, "Bader_charge_e": 0.37}, "over_the_lowest_form_eV": {"r²SCAN": 0.0}}], "lowest_form_over_the_lowest_state_of_Sb_here_eV": {"r²SCAN": 0.0, "PBEsol": 0.0, "RPBE": 0.0}}, {"defect": "Sb in place of Ru, with one Ru vacancy", "searched": {"PET-MAD": {"starts": 292, "forms": 258, "paths": 574}, "r²SCAN": {"forms": 33, "paths": 27, "further_tops_looked_at": 15}}, "forms": [{"form": "A", "Sb": {"height_A": 0.68, "neighbours_A": {"Ru": [2.83, 2.84, 2.84, 2.84, 2.84, 2.92, 2.92, 2.92, 3.03, 3.12, 3.33, 3.34]}, "next_atom_beyond_those_A": 3.61, "Voronoi_volume_A3": 19.0, "from_the_nearest_Ru_site_A": 0.6, "Bader_charge_e": 0.26}, "emptiest_Ru_site_before_it_was_emptied": {"height_A": 0.61, "neighbours_A": {"Ru": [2.38, 2.41, 2.55, 2.62, 2.62, 2.65, 2.65, 2.69, 2.91, 3.07, 3.07]}, "next_atom_beyond_those_A": 3.51, "Voronoi_volume_A3": 14.0}, "nearest_atom_to_that_site_now_A": 1.89, "Sb_to_that_A": 1.89, "over_the_lowest_form_eV": {"r²SCAN": 0.0}}, {"form": "B", "Sb": {"height_A": 0.51, "neighbours_A": {"Ru": [2.52, 2.6, 2.63, 2.66, 2.69, 2.7, 2.75, 2.78, 2.82, 2.82]}, "next_atom_beyond_those_A": 3.53, "Voronoi_volume_A3": 15.4, "from_the_nearest_Ru_site_A": 0.17, "Bader_charge_e": 0.39}, "emptiest_Ru_site_before_it_was_emptied": {"height_A": 0.61, "neighbours_A": {"Ru": [2.38, 2.41, 2.55, 2.62, 2.62, 2.65, 2.65, 2.69, 2.91, 3.07, 3.07]}, "next_atom_beyond_those_A": 3.51, "Voronoi_volume_A3": 14.0}, "nearest_atom_to_that_site_now_A": 2.2, "Sb_to_that_A": 2.48, "over_the_lowest_form_eV": {"r²SCAN": 0.85}}, {"form": "C", "Sb": {"height_A": 0.88, "neighbours_A": {"Ru": [2.52, 2.63, 2.63, 2.72, 2.75, 2.86, 2.86, 2.98, 2.98, 2.98, 3.12]}, "next_atom_beyond_those_A": 3.24, "Voronoi_volume_A3": 16.0, "from_the_nearest_Ru_site_A": 0.18, "Bader_charge_e": 0.34}, "emptiest_Ru_site_before_it_was_emptied": {"height_A": 0.61, "neighbours_A": {"Ru": [2.38, 2.41, 2.55, 2.62, 2.62, 2.65, 2.65, 2.69, 2.91, 3.07, 3.07]}, "next_atom_beyond_those_A": 3.51, "Voronoi_volume_A3": 14.0}, "nearest_atom_to_that_site_now_A": 2.13, "Sb_to_that_A": 4.74, "over_the_lowest_form_eV": {"r²SCAN": 0.89}}, {"form": "D", "Sb": {"height_A": 0.74, "neighbours_A": {"Ru": [2.66, 2.67, 2.67, 2.78, 2.78, 2.79, 2.82, 2.85, 2.91, 2.96, 2.97, 3.17]}, "next_atom_beyond_those_A": 3.76, "Voronoi_volume_A3": 15.9, "from_the_nearest_Ru_site_A": 0.3, "Bader_charge_e": 0.31}, "emptiest_Ru_site_before_it_was_emptied": {"height_A": 0.61, "neighbours_A": {"Ru": [2.38, 2.41, 2.55, 2.62, 2.62, 2.65, 2.65, 2.69, 2.91, 3.07, 3.07]}, "next_atom_beyond_those_A": 3.51, "Voronoi_volume_A3": 14.0}, "nearest_atom_to_that_site_now_A": 1.9, "Sb_to_that_A": 4.09, "over_the_lowest_form_eV": {"r²SCAN": 1.09}}, {"form": "E", "Sb": {"height_A": 0.85, "neighbours_A": {"Ru": [2.59, 2.63, 2.64, 2.7, 2.78, 2.95, 3.1]}, "next_atom_beyond_those_A": 3.28, "Voronoi_volume_A3": 19.2, "from_the_nearest_Ru_site_A": 0.62, "Bader_charge_e": 0.32}, "emptiest_Ru_site_before_it_was_emptied": {"height_A": 0.81, "neighbours_A": {"Ru": [2.59, 2.59, 2.64, 2.64, 2.65, 2.71, 2.71, 2.72, 2.83, 2.88, 2.9, 2.91]}, "next_atom_beyond_those_A": 3.82, "Voronoi_volume_A3": 14.3}, "nearest_atom_to_that_site_now_A": 2.01, "Sb_to_that_A": 2.01, "over_the_lowest_form_eV": {"r²SCAN": 1.48}}, {"form": "F", "Sb": {"height_A": 0.59, "neighbours_A": {"Ru": [2.58, 2.6, 2.72, 2.72, 2.72, 2.74, 2.74, 2.78, 2.82, 2.83]}, "next_atom_beyond_those_A": 3.66, "Voronoi_volume_A3": 17.3, "from_the_nearest_Ru_site_A": 0.12, "Bader_charge_e": 0.4}, "emptiest_Ru_site_before_it_was_emptied": {"height_A": 0.99, "neighbours_A": {"Ru": [2.62, 2.7, 2.71, 2.71, 2.75, 2.75, 2.88, 2.91, 3.0, 3.07, 3.07, 3.07, 3.07]}, "next_atom_beyond_those_A": 3.68, "Voronoi_volume_A3": 16.5}, "nearest_atom_to_that_site_now_A": 2.5, "Sb_to_that_A": 2.5, "over_the_lowest_form_eV": {"r²SCAN": 1.52}}, {"form": "G", "Sb": {"height_A": 2.05, "neighbours_A": {"Ru": [2.62, 2.66, 2.69, 2.75, 2.78, 2.79, 2.8, 2.84, 2.86, 2.87, 2.9]}, "next_atom_beyond_those_A": 3.35, "Voronoi_volume_A3": 16.3, "from_the_nearest_Ru_site_A": 0.2, "Bader_charge_e": 0.38}, "emptiest_Ru_site_before_it_was_emptied": {"height_A": 1.97, "neighbours_A": {"Ru": [2.56, 2.6, 2.62, 2.62, 2.63, 2.63, 2.63, 2.65, 2.65, 2.65, 2.9]}, "next_atom_beyond_those_A": 3.69, "Voronoi_volume_A3": 13.7}, "nearest_atom_to_that_site_now_A": 2.46, "Sb_to_that_A": 2.46, "over_the_lowest_form_eV": {"r²SCAN": 1.94}}, {"form": "H", "Sb": {"height_A": 1.99, "neighbours_A": {"Ru": [2.54, 2.59, 2.65, 2.69, 2.71, 2.75, 2.8, 2.81, 2.83, 2.88]}, "next_atom_beyond_those_A": 3.6, "Voronoi_volume_A3": 16.5, "from_the_nearest_Ru_site_A": 0.15, "Bader_charge_e": 0.37}, "emptiest_Ru_site_before_it_was_emptied": {"height_A": 2.08, "neighbours_A": {"Ru": [2.64, 2.64, 2.65, 2.65, 2.67, 2.69, 2.71, 2.71, 2.71, 2.74, 2.77, 2.79]}, "next_atom_beyond_those_A": 3.6, "Voronoi_volume_A3": 13.9}, "nearest_atom_to_that_site_now_A": 2.51, "Sb_to_that_A": 2.51, "over_the_lowest_form_eV": {"r²SCAN": 2.09}}], "lowest_form_over_the_lowest_state_of_Sb_here_eV": {"r²SCAN": 0.8, "PBEsol": 0.88, "RPBE": 0.76}, "main_hops": [{"hop": 1, "between_forms": ["E", "D"], "atoms_that_move_A": [["Ru", 1.85], ["Sb", 1.76]], "Sb_at_the_top": {"height_A": 0.71, "neighbours_A": {"Ru": [2.55, 2.56, 2.61, 2.7, 2.74]}, "next_atom_beyond_those_A": 3.06, "Voronoi_volume_A3": 19.0, "Bader_charge_e": 0.39}, "top_over_its_two_ends_eV": {"r²SCAN": [0.14, 0.53]}, "top_over_the_lowest_form_eV": {"r²SCAN": 1.62}}, {"hop": 2, "between_forms": ["one that isn't listed", "D"], "atoms_that_move_A": [["Ru", 2.58]], "Ru_at_the_top": {"height_A": 1.3, "neighbours_A": {"Ru": [2.36, 2.43, 2.55, 2.57, 2.57, 2.66]}, "next_atom_beyond_those_A": 2.96, "Voronoi_volume_A3": 15.8, "Bader_charge_e": 0.05}, "top_over_the_lowest_form_eV": {"r²SCAN": 2.16}}, {"hop": 3, "between_forms": ["E", "C"], "atoms_that_move_A": [["Ru", 2.52], ["Ru", 2.23]], "Ru_at_the_top": {"height_A": 0.82, "neighbours_A": {"Ru": [2.37, 2.47, 2.51, 2.63, 2.82], "Sb": [2.71]}, "next_atom_beyond_those_A": 3.12, "Voronoi_volume_A3": 16.3, "Bader_charge_e": -0.03}, "top_over_its_two_ends_eV": {"r²SCAN": [0.79, 1.37]}, "top_over_the_lowest_form_eV": {"r²SCAN": 2.26}}, {"hop": 4, "between_forms": ["G", "H"], "atoms_that_move_A": [["Sb", 2.32]], "Sb_at_the_top": {"height_A": 1.94, "neighbours_A": {"Ru": [2.47, 2.55, 2.56, 2.61, 2.62]}, "next_atom_beyond_those_A": 3.06, "Voronoi_volume_A3": 18.0, "Bader_charge_e": 0.46}, "top_over_its_two_ends_eV": {"r²SCAN": [0.67, 0.52]}, "top_over_the_lowest_form_eV": {"r²SCAN": 2.61}}, {"hop": 5, "between_forms": ["H", "one that isn't listed"], "atoms_that_move_A": [["Ru", 2.81]], "Ru_at_the_top": {"height_A": 1.02, "neighbours_A": {"Ru": [2.4, 2.44, 2.57, 2.58, 2.7, 2.75], "Sb": [2.55]}, "next_atom_beyond_those_A": 3.12, "Voronoi_volume_A3": 16.6, "Bader_charge_e": -0.06}, "top_over_the_lowest_form_eV": {"r²SCAN": 2.92}}, {"hop": 6, "between_forms": ["one that isn't listed", "one that isn't listed"], "atoms_that_move_A": [["Ru", 2.77], ["Ru", 2.49]], "Ru_at_the_top": {"height_A": 1.1, "neighbours_A": {"Ru": [2.46, 2.46, 2.56, 2.67, 2.9, 2.9, 3.09, 3.11, 3.17, 3.17], "Sb": [2.61]}, "next_atom_beyond_those_A": 3.51, "Voronoi_volume_A3": 16.1, "Bader_charge_e": -0.06}, "top_over_the_lowest_form_eV": {"r²SCAN": 2.93}}, {"hop": 7, "between_forms": ["B", "F"], "atoms_that_move_A": [["Ru", 3.02], ["Ru", 2.28]], "Ru_at_the_top": {"height_A": 0.13, "neighbours_A": {"Ru": [2.39, 2.42, 2.53, 2.6, 2.85, 2.95]}, "next_atom_beyond_those_A": 3.03, "Voronoi_volume_A3": 18.7, "Bader_charge_e": 0.08}, "top_over_its_two_ends_eV": {"r²SCAN": [2.16, 1.48]}, "top_over_the_lowest_form_eV": {"r²SCAN": 3.01}}], "lowest_route_along_[0001]": {"hops_in_a_repeat": 8, "repeat_A": {"[0001]": 4.26, "[4-510]": 0.0}, "highest_hop": 3, "migration_barrier_eV": {"r²SCAN": 2.26, "PBEsol": 2.44, "RPBE": 2.13}}, "lowest_route_along_[4-510]": {"hops_in_a_repeat": 19, "repeat_A": {"[0001]": 0.0, "[4-510]": 7.15}, "highest_hop": 7, "migration_barrier_eV": {"r²SCAN": 3.01, "PBEsol": 3.28, "RPBE": 2.83}}}, {"defect": "Sb as an interstitial, or on a site beside an interstitial Ru atom", "searched": {"PET-MAD": {"starts": 207, "forms": 120, "paths": 1073}, "r²SCAN": {"forms": 29, "paths": 10, "further_tops_looked_at": 22}}, "forms": [{"form": "A", "Sb": {"height_A": 0.6, "neighbours_A": {"Ru": [2.74, 2.75, 2.76, 2.95, 2.95, 2.96, 2.96, 3.02, 3.02, 3.06, 3.06, 3.41, 3.44, 3.49, 3.53, 3.53, 3.54]}, "next_atom_beyond_those_A": 4.39, "Voronoi_volume_A3": 18.4, "from_the_nearest_Ru_site_A": 0.42, "Bader_charge_e": 0.34}, "Ru_atom_farthest_off_a_site": {"height_A": 0.49, "neighbours_A": {"Ru": [2.14, 2.48, 2.54, 2.54, 2.59, 2.6, 2.61, 2.61, 2.69]}, "next_atom_beyond_those_A": 3.47, "Voronoi_volume_A3": 13.3, "from_the_nearest_Ru_site_A": 1.48}, "Sb_to_that_A": 4.41, "host_atoms_well_off_their_sites": 1, "over_the_lowest_form_eV": {"r²SCAN": 0.0}}, {"form": "B", "Sb": {"height_A": 2.15, "neighbours_A": {"Ru": [2.56, 2.61, 2.65, 2.7, 2.73, 2.82, 2.84, 3.03, 3.05, 3.07, 3.11]}, "next_atom_beyond_those_A": 3.49, "Voronoi_volume_A3": 16.6, "from_the_nearest_Ru_site_A": 0.28, "Bader_charge_e": 0.36}, "Ru_atom_farthest_off_a_site": {"height_A": 0.48, "neighbours_A": {"Ru": [2.17, 2.49, 2.55, 2.56, 2.58, 2.59, 2.65, 2.66, 2.71]}, "next_atom_beyond_those_A": 3.5, "Voronoi_volume_A3": 13.6, "from_the_nearest_Ru_site_A": 1.47}, "Sb_to_that_A": 3.65, "host_atoms_well_off_their_sites": 2, "over_the_lowest_form_eV": {"r²SCAN": 0.75}}, {"form": "C", "Sb": {"height_A": 1.8, "neighbours_A": {"Ru": [2.48, 2.59, 2.61, 2.62, 2.71, 2.74, 2.75, 2.81, 2.88, 3.04, 3.09]}, "next_atom_beyond_those_A": 3.4, "Voronoi_volume_A3": 15.3, "from_the_nearest_Ru_site_A": 0.12, "Bader_charge_e": 0.42}, "Ru_atom_farthest_off_a_site": {"height_A": 0.49, "neighbours_A": {"Ru": [2.15, 2.48, 2.52, 2.56, 2.59, 2.6, 2.62, 2.69, 2.7]}, "next_atom_beyond_those_A": 3.4, "Voronoi_volume_A3": 13.4, "from_the_nearest_Ru_site_A": 1.49}, "Sb_to_that_A": 3.4, "host_atoms_well_off_their_sites": 2, "over_the_lowest_form_eV": {"r²SCAN": 1.01}}, {"form": "D", "Sb": {"height_A": 1.7, "neighbours_A": {"Ru": [2.35, 2.49, 2.54, 2.6, 2.65, 2.65, 2.66, 2.79, 2.87]}, "next_atom_beyond_those_A": 3.49, "Voronoi_volume_A3": 14.8, "from_the_nearest_Ru_site_A": 0.72, "Bader_charge_e": 0.5}, "Ru_atom_farthest_off_a_site": {"height_A": 0.61, "neighbours_A": {"Sb": [2.35], "Ru": [2.41, 2.45, 2.48, 2.49, 2.62, 2.64, 2.71, 2.74]}, "next_atom_beyond_those_A": 3.31, "Voronoi_volume_A3": 13.4, "from_the_nearest_Ru_site_A": 1.64}, "Sb_to_that_A": 2.35, "host_atoms_well_off_their_sites": 1, "over_the_lowest_form_eV": {"r²SCAN": 1.49}}, {"form": "E", "Sb": {"height_A": 0.63, "neighbours_A": {"Ru": [2.6, 2.66, 2.66, 2.66, 2.68, 2.71, 2.72, 2.72, 2.76, 2.86, 2.87]}, "next_atom_beyond_those_A": 3.52, "Voronoi_volume_A3": 14.9, "from_the_nearest_Ru_site_A": 0.23, "Bader_charge_e": 0.43}, "Ru_atom_farthest_off_a_site": {"height_A": 0.31, "neighbours_A": {"Ru": [2.29, 2.51, 2.53, 2.6, 2.64, 2.64, 2.67, 2.69, 2.74, 3.08]}, "next_atom_beyond_those_A": 3.49, "Voronoi_volume_A3": 14.3, "from_the_nearest_Ru_site_A": 1.32}, "Sb_to_that_A": 4.65, "host_atoms_well_off_their_sites": 4, "over_the_lowest_form_eV": {"r²SCAN": 2.07}}], "lowest_form_over_the_lowest_state_of_Sb_here_eV": {"r²SCAN": 1.09, "PBEsol": 1.15, "RPBE": 1.02}, "main_hops": [{"hop": 1, "between_forms": ["B", "D"], "atoms_that_move_A": [["Ru", 2.47], ["Sb", 2.06], ["Ru", 1.55]], "Sb_at_the_top": {"height_A": 1.76, "neighbours_A": {"Ru": [2.39, 2.48, 2.51, 2.55, 2.57, 2.72, 2.86, 2.99]}, "next_atom_beyond_those_A": 3.08, "Voronoi_volume_A3": 15.1, "Bader_charge_e": 0.52}, "top_over_its_two_ends_eV": {"r²SCAN": [1.42, 0.68]}, "top_over_the_lowest_form_eV": {"r²SCAN": 2.17}}, {"hop": 2, "between_forms": ["C", "E"], "atoms_that_move_A": [["Ru", 2.72], ["Sb", 2.62], ["Ru", 1.91], ["Ru", 1.13]], "Sb_at_the_top": {"height_A": 1.73, "neighbours_A": {"Ru": [2.54, 2.63, 2.67, 2.68, 2.69, 2.7, 2.72, 2.76]}, "next_atom_beyond_those_A": 3.1, "Voronoi_volume_A3": 16.3, "Bader_charge_e": 0.41}, "top_over_its_two_ends_eV": {"r²SCAN": [3.01, 1.95]}, "top_over_the_lowest_form_eV": {"r²SCAN": 4.02}}], "lowest_route_along_[0001]": {"hops_in_a_repeat": 4, "repeat_A": {"[0001]": 4.26, "[4-510]": 0.0}, "highest_hop": 1, "migration_barrier_eV": {"r²SCAN": 2.17, "PBEsol": 2.31, "RPBE": 2.03}}, "lowest_route_along_[4-510]": {"hops_in_a_repeat": 16, "repeat_A": {"[0001]": 4.26, "[4-510]": 7.15}, "highest_hop": 2, "migration_barrier_eV": {"r²SCAN": 4.02, "PBEsol": 4.29, "RPBE": 3.76}}}], "result": {"in the perfect crystal": {"carried_in_r²SCAN_by": "Sb in place of Ru, with one Ru vacancy", "activation_energy_eV": {"r²SCAN": 4.74, "PBEsol": 5.01, "RPBE": 4.4}}, "along [0001]": {"carried_in_r²SCAN_by": "Sb in place of Ru, with one Ru vacancy", "activation_energy_eV": {"r²SCAN": 3.06, "PBEsol": 3.32, "RPBE": 2.89}}, "along [4-510]": {"carried_in_r²SCAN_by": "Sb in place of Ru, with one Ru vacancy", "activation_energy_eV": {"r²SCAN": 3.81, "PBEsol": 4.15, "RPBE": 3.59}}, "segregation_energy_eV_negative_if_bound": {"r²SCAN": -1.4, "PBEsol": -1.49, "RPBE": -1.35}, "easiest_top_over_the_lowest_state_in_the_perfect_crystal_eV": {"r²SCAN": 1.67, "PBEsol": 1.83, "RPBE": 1.55}, "easiest_direction_less_the_perfect_crystal_eV": {"r²SCAN": -1.67, "PBEsol": -1.69, "RPBE": -1.5}, "agreement": "The methods agree on the sign. In r²SCAN, PBEsol and RPBE the activation energy is lower along the boundary. They span 0.19 eV, or 11% of the largest.", "with_the_segregation_energy_counted": {"about": "That difference plus the segregation energy is the change in the activation energy of the flux of Sb, while it's dilute and in equilibrium with the perfect crystal. A strongly bound one soon fills its sites, and then gains less.", "easiest_direction_less_the_perfect_crystal_eV": {"r²SCAN": -3.07, "PBEsol": -3.18, "RPBE": -2.85}, "agreement": "The methods agree on the sign. In r²SCAN, PBEsol and RPBE that flux has a lower activation energy along the boundary. They span 0.33 eV, or 10% of the largest."}, "log10_rates": {"about": "The common logarithm of (kT/h) exp(−E/kT), per second, with that activation energy as E. The prefactor is assumed, and entropies and correlation are left out, so it may be off by a few powers of ten.", "at_100_C": {"easiest direction": {"r²SCAN": -28.4, "PBEsol": -31.9, "RPBE": -26.1, "spread": 5.8}, "perfect crystal": {"r²SCAN": -51.1, "PBEsol": -54.8, "RPBE": -46.5, "spread": 8.3}}, "at_400_C": {"easiest direction": {"r²SCAN": -9.8, "PBEsol": -11.7, "RPBE": -8.5, "spread": 3.2}, "perfect crystal": {"r²SCAN": -22.3, "PBEsol": -24.4, "RPBE": -19.8, "spread": 4.6}}}}, "structures": {"of": "Sb in place of Ru, with one Ru vacancy, at the boundary, relaxed in r²SCAN", "cell_A": [[4.2623, 7.1544, 0.0], [-4.2623, 7.1544, 0.0], [0.0, 0.0, 24.4834]], "boundary_at_z_A": 12.24, "symbols": "Ru Ru Ru Ru Ru Ru Ru Ru Ru Ru Ru Ru Ru Ru Ru Ru Ru Ru Ru Ru Ru Ru Ru Ru Ru Ru Ru Ru Ru Ru Ru Ru Ru Ru Ru Ru Ru Ru Ru Ru Ru Ru Ru Ru Ru Ru Ru Ru Ru Ru Ru Ru Ru Ru Ru Ru Ru Ru Ru Ru Ru Ru Ru Ru Ru Ru Ru Ru Ru Ru Ru Ru Ru Ru Ru Ru Ru Ru Ru Ru Ru Ru Ru Ru Ru Ru Ru Ru Ru Ru Ru Ru Ru Ru Ru Ru Ru Ru Ru Ru Ru Ru Ru Ru Ru Ru Sb", "lowest_form_A": [[1.07, 2.71, 0.56], [3.2, 4.31, 0.59], [1.07, 0.13, 0.99], [3.2, 1.68, 1.77], [1.07, 2.33, 22.51], [3.2, 6.45, 23.43], [1.07, 4.99, 23.68], [3.2, 1.66, 23.88], [1.07, 9.87, 0.56], [3.2, 11.46, 0.59], [1.07, 7.28, 0.99], [3.2, 8.84, 1.77], [1.07, 9.48, 22.51], [3.2, 13.6, 23.43], [1.07, 12.14, 23.68], [3.2, 8.81, 23.88], [1.07, 4.81, 2.08], [3.2, 6.29, 2.35], [1.07, 2.22, 3.14], [3.2, 3.77, 3.31], [1.07, 6.83, 3.86], [3.2, 1.19, 4.3], [1.07, 4.27, 4.79], [3.19, 5.81, 5.06], [1.07, 1.7, 5.76], [3.19, 3.23, 6.0], [1.07, 6.31, 6.58], [3.19, 0.67, 6.94], [1.07, 3.76, 7.49], [3.19, 5.28, 7.69], [1.07, 1.22, 8.43], [3.2, 2.73, 8.68], [1.07, 5.79, 9.22], [3.17, 0.16, 9.59], [1.07, 3.19, 10.18], [3.21, 4.76, 10.31], [1.07, 0.73, 11.28], [3.23, 2.14, 11.45], [3.2, 4.48, 12.73], [1.06, 2.89, 12.82], [3.29, 7.05, 13.3], [1.07, 5.52, 13.8], [3.2, 2.4, 14.3], [1.06, 0.91, 14.6], [3.19, 4.96, 15.32], [1.07, 3.43, 15.5], [3.19, 0.35, 16.06], [1.07, 5.98, 16.42], [3.19, 2.9, 17.0], [1.07, 1.36, 17.26], [3.19, 5.46, 17.94], [1.07, 3.92, 18.21], [3.2, 0.84, 18.74], [1.07, 6.46, 19.14], [3.2, 3.39, 19.67], [1.07, 1.86, 19.9], [3.2, 5.93, 20.62], [1.07, 4.4, 20.9], [3.2, 1.34, 21.34], [1.07, 6.97, 21.78], [3.2, 3.91, 22.4], [1.07, 11.96, 2.08], [3.2, 13.45, 2.35], [1.07, 9.37, 3.14], [3.2, 10.92, 3.31], [1.07, 13.98, 3.85], [3.2, 8.34, 4.3], [1.07, 11.42, 4.78], [3.2, 12.96, 5.06], [1.07, 8.84, 5.77], [3.2, 10.39, 6.0], [1.07, 13.47, 6.54], [3.21, 7.83, 6.94], [1.07, 10.91, 7.45], [3.2, 12.44, 7.69], [1.07, 8.37, 8.37], [3.2, 9.88, 8.69], [1.07, 12.92, 9.11], [3.22, 7.31, 9.6], [1.07, 10.4, 10.13], [3.19, 11.91, 10.31], [3.17, 9.29, 11.45], [1.06, 12.67, 11.61], [3.2, 11.63, 12.73], [1.07, 10.12, 12.87], [3.1, 14.2, 13.3], [1.07, 12.6, 14.0], [3.2, 9.55, 14.3], [1.06, 8.05, 14.61], [3.21, 12.11, 15.32], [1.06, 10.57, 15.55], [3.2, 7.5, 16.06], [1.07, 13.14, 16.5], [3.2, 10.05, 17.0], [1.07, 8.49, 17.26], [3.21, 12.62, 17.94], [1.07, 11.08, 18.22], [3.2, 7.99, 18.74], [1.07, 13.62, 19.15], [3.2, 10.54, 19.67], [1.07, 9.01, 19.9], [3.2, 13.08, 20.62], [1.07, 11.55, 20.91], [3.2, 8.49, 21.34], [1.07, 14.12, 21.78], [3.2, 11.06, 22.4], [1.06, 7.39, 11.56]], "top_of_the_easiest_route_A": [[1.07, 2.71, 0.56], [3.2, 4.31, 0.59], [1.07, 0.13, 0.99], [3.2, 1.68, 1.77], [1.07, 2.33, 22.51], [3.2, 6.45, 23.43], [1.07, 4.99, 23.68], [3.2, 1.66, 23.88], [1.07, 9.87, 0.56], [3.2, 11.46, 0.59], [1.07, 7.28, 0.99], [3.2, 8.84, 1.77], [1.07, 9.48, 22.51], [3.2, 13.6, 23.43], [1.07, 12.14, 23.68], [3.2, 8.81, 23.88], [1.07, 4.8, 2.08], [3.2, 6.29, 2.35], [1.07, 2.22, 3.14], [3.2, 3.76, 3.3], [1.07, 6.83, 3.84], [3.2, 1.19, 4.28], [1.07, 4.26, 4.78], [3.2, 5.81, 5.04], [1.07, 1.69, 5.75], [3.2, 3.22, 6.01], [1.08, 6.32, 6.54], [3.2, 0.67, 6.9], [1.07, 3.73, 7.47], [3.19, 5.27, 7.65], [1.06, 1.22, 8.4], [3.22, 2.71, 8.69], [1.1, 5.76, 9.15], [3.23, 0.09, 9.45], [1.01, 3.21, 10.18], [3.16, 4.74, 10.28], [1.08, 6.63, 11.55], [3.14, 4.48, 12.7], [0.98, 2.96, 12.88], [3.19, 6.98, 13.31], [1.07, 5.5, 13.85], [3.2, 2.43, 14.31], [1.05, 0.93, 14.63], [3.17, 4.97, 15.34], [1.05, 3.43, 15.54], [3.19, 0.36, 16.09], [1.06, 6.0, 16.45], [3.18, 2.9, 17.0], [1.06, 1.37, 17.27], [3.18, 5.47, 17.95], [1.06, 3.94, 18.22], [3.19, 0.85, 18.76], [1.06, 6.47, 19.15], [3.19, 3.4, 19.68], [1.06, 1.87, 19.91], [3.19, 5.93, 20.63], [1.06, 4.4, 20.91], [3.2, 1.34, 21.34], [1.06, 6.97, 21.79], [3.2, 3.91, 22.4], [1.07, 11.96, 2.08], [3.2, 13.44, 2.35], [1.07, 9.37, 3.13], [3.2, 10.92, 3.31], [1.07, 13.98, 3.84], [3.2, 8.34, 4.3], [1.07, 11.42, 4.77], [3.21, 12.96, 5.04], [1.07, 8.84, 5.76], [3.2, 10.38, 6.0], [1.07, 13.47, 6.51], [3.2, 7.82, 6.94], [1.08, 10.91, 7.46], [3.22, 12.42, 7.67], [1.09, 8.37, 8.41], [3.21, 9.88, 8.69], [1.06, 12.92, 9.06], [3.2, 7.25, 9.75], [1.13, 10.46, 10.12], [3.23, 11.98, 10.32], [-0.08, 8.69, 11.42], [3.03, 9.19, 11.51], [0.88, 12.78, 11.57], [3.2, 11.7, 12.69], [1.12, 10.23, 12.94], [3.2, 14.17, 13.45], [1.06, 12.65, 14.0], [3.19, 9.57, 14.32], [1.05, 8.09, 14.6], [3.2, 12.12, 15.34], [1.06, 10.6, 15.56], [3.19, 7.52, 16.07], [1.05, 13.15, 16.5], [3.19, 10.06, 17.03], [1.06, 8.51, 17.27], [3.2, 12.63, 17.95], [1.06, 11.09, 18.23], [3.19, 8.0, 18.76], [1.06, 13.63, 19.16], [3.19, 10.55, 19.68], [1.06, 9.02, 19.91], [3.2, 13.09, 20.63], [1.06, 11.56, 20.92], [3.2, 8.49, 21.34], [1.06, 14.12, 21.79], [3.2, 11.07, 22.4], [1.55, 0.91, 11.38]]}, "notes_on_the_results": {"doubts": ["For Sb as an interstitial, or on a site beside an interstitial Ru atom, at the boundary: at its highest point along [4-510] the two sides have sheared by 0.6 Å, which one defect couldn't do to a wide boundary, so that barrier may depend on the cell's width.", "For Sb as an interstitial, or on a site beside an interstitial Ru atom, at the boundary: its highest hop along [4-510] moves 4 atoms at once, by 8.4 Å in all, in a cell only 8.3 Å wide, so its barrier may depend on that width."]}, "run_times": ["search for forms and paths on the learned potential PET-MAD, 34 runs (95 to 109 atoms): 2 to 2,599 s each on 8 vCPUs (AMD EPYC, AMD EPYC 9755, Intel Xeon).", "search for forms and paths on the learned potential PET-MAD, 3 runs (107 to 109 atoms): 53 to 3,795 s each on 16 vCPUs (AMD EPYC, AMD EPYC 9755).", "force constants on the learned potential PET-MAD, from which DFT's optimiser starts, 27 runs (107 to 109 atoms): 29 to 252 s each on 8 vCPUs (AMD EPYC, AMD EPYC 9755, Intel Xeon).", "r²SCAN relaxations of forms, paths and saddles in the DFT code, 35 runs (107 to 109 atoms): 13 to 169 s each on one H100.", "r²SCAN single point, with a search for lower electronic states, in the DFT code, 23 runs (107 to 109 atoms): 36 to 53 s each on one H100.", "PBEsol stresses of the perfect crystal, for its lattice, in the DFT code (2 atoms): 13 s on 16 vCPUs (AMD EPYC).", "PBEsol single point, with a search for lower electronic states, in the DFT code, 13 runs (95 to 109 atoms): 238 to 748 s each on 8 vCPUs (AMD EPYC, AMD EPYC 9755, Intel Xeon).", "RPBE stresses of the perfect crystal, for its lattice, in the DFT code (2 atoms): 13 s on 16 vCPUs (AMD EPYC).", "RPBE single point, with a search for lower electronic states, in the DFT code, 13 runs (95 to 109 atoms): 251 to 812 s each on 8 vCPUs (AMD EPYC, AMD EPYC 9755, Intel Xeon).", "r²SCAN single point, with a search for lower electronic states, in the DFT code (108 atoms): 37 s on one H200.", "r²SCAN relaxations of forms, paths and saddles in the DFT code, 8 runs (95 to 96 atoms): 162 to 848 s each on 8 vCPUs (AMD EPYC 9755).", "r²SCAN single point, with a search for lower electronic states, in the DFT code, 8 runs (95 to 96 atoms): 676 to 1,462 s each on 8 vCPUs (AMD EPYC, AMD EPYC 9755)."]}